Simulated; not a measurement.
{"formula": "V2O5", "space_group": "Cmcm", "property": "point defect", "of": {"defect": "O vacancy", "site": ["O", "8f", 0, 0.2506, 0.5682]}, "method": {"name": "r²SCAN+rVV10 supercell at one k-point, searched from several starting structures in PBEsol, corrected for its size, and set against HSE06's band edges", "program": "VASP 6.6.1, with our DFT code for the band edges and the permittivity, our DFT code for the search for higher spins, and pydefect 0.10.1 for the correction", "known_error": "Seven anion vacancies' levels were 0.6 eV from measured ones on average; formation energies were 0.5 eV off for Schottky and Frenkel pairs, nearly all in halides, and a like calculation of neutral oxygen vacancies was 0.8 eV off."}, "notes": ["Charges from +2 to 0 were calculated, in a supercell of 70 atoms whose images lie 9.7 Å apart. There, at one mean-value k-point, away from Γ, VASP relaxed eight defect structures with PBEsol, and then, with r²SCAN+rVV10, the best at each charge that the defect held. A relaxation stops, often at its first step in the second functional, once it is predicted to gain under 4 meV more in the first or 8 meV in the second, and that gain is counted. One that runs out of steps may have up to 50 meV left. The size correction (after Kumagai and Oba) uses a static permittivity of 3.4 to 17.3 by axis.", "The remaining notes are on the crystal's structure and ground state.", "In our tests on thirteen oxides of pentavalent V, the gap in r²SCAN was from 13% narrower than the measured one to 30% wider, and more often wider."], "caution": "Some of these results are doubtful; see the notes after them.", "structure": {"cell": {"a": 3.529, "b": 9.737, "c": 11.371}, "sites": [["V", "8f", 0, 0.2031, 0.1047], ["O", "4c", 0, 0.2706, 0.25], ["O", "8f", 0, 0.0433, 0.1197], ["O", "8f", 0, 0.2506, 0.5682]], "relaxed_in": "r²SCAN+rVV10", "starting_structure": "a calculated one from the Alexandria database"}, "values": {"host_band_gap_eV": 3.7, "stable_charges": null, "transition_levels": [{"charges": "+2/+1", "above_valence_band_eV": null, "below_conduction_band_eV": null}, {"charges": "+1/0", "above_valence_band_eV": null, "below_conduction_band_eV": null}], "formation_energy_with_fermi_level_at_valence_band_top_eV": {"+2": null, "+1": null, "0": 4.16}, "formation_energy_with_fermi_level_in_mid_gap_eV": null, "growth_for_these_energies": {"chemical_potentials_from_elements_at_0_K_eV": {"O": -0.17}, "in_equilibrium_with": ["solid V₃O₇ from the Materials Project"]}, "unpaired_electrons": {"+2": null, "+1": null, "0": null}}, "ground_state": {"method": "r²SCAN+rVV10", "program": "our DFT code", "energy_above_hull_meV_per_atom": 58, "magnetic_order": "none"}, "notes_on_the_results": {"notes": ["From another starting structure this defect rearranged the whole cell, so a lower form exists, its energies are upper limits, and its levels may be wrong.", "Aligned by the mean electrostatic potential, HSE06's valence-band top lies 0.62 eV below r²SCAN+rVV10's, and its conduction-band bottom 0.63 eV above r²SCAN+rVV10's, whose gap is 2.46 eV with the supercell's settings. Unless it is said below, a deep level stays put while those edges move, so its depth changes by that edge's shift.", "At the level (+2/+1) the electron is localised on a single V (one with 5 O neighbours). Its energy is taken from the orbital that it fills, in the distorted cell with that orbital empty, since r²SCAN would spread it out, and moves with the conduction-band bottom from r²SCAN to HSE06. The level (+1/0) isn't settled, since if the localised electron comes out too deep, it comes out too near the conduction band.", "At a charge of +2, its 3 nearest V (at first 1.87 to 2.02 Å away) move about 0.15 Å outwards. At a charge of 0, its 3 nearest V (at first 1.87 to 2.02 Å away) move by under 0.05 Å on average. At a charge of +1 the defect has the localised electron. 70% of its orbital is on one V, with 13% on another V nearby. The first V's 5 bonds to O, of 1.58 to 1.99 Å, lengthen by between 0.00 and 0.07 Å.", "By these energies the crystal can't form from O₂ at 1000 K and 1 bar (−1.10 eV for O), so the growth that needs the least of that gas is taken, whether or not it is the best.", "Where a closed shell's last filled and first empty orbitals lay close in energy and were at least partly localised, our DFT code relaxed it in r²SCAN+rVV10 both without spin and as a triplet. For the charge of 0, where they lay 0.19 eV apart, the triplet lies 0.47 eV higher than the closed shell once the spread carriers have moved with the band edges (0.16 eV lower before). So the spin at 0 is unsure in r²SCAN+rVV10. No state with opposed spins and no net moment was sought.", "It didn't settle on every site, so a lower one may have been missed. No run was made at a negative charge, since the search stops where PBEsol shows no level of the defect's own for more electrons, so such a state isn't ruled out.", "By this method an electron also traps itself in the perfect crystal, by 0.21 eV, so no more than the rest of its depth binds it to the defect.", "With the Fermi level near enough to the valence-band top its energy is below zero, so it would form until it had pushed the Fermi level back.", "The charge +1 is stable by only 0.21 eV, which is within this method's error, so it may not be stable at all. In such a compound of V, HSE06's gap may be too wide as well as too narrow, and the levels' depths err with it. The edges' error also passes into the formation energies of charged states, and of those with a shallow or localised carrier.", "At some charges this defect may have a lower structure than the one that is described here, on this site or another. So the values that this is likeliest to change aren't given, and the others are for the structures that were found.", "The remaining notes are on the crystal's structure and ground state.", "The crystal lies 58 meV per atom above another structure of this formula, one from our own calculations in space group P4/n.", "Another structure of this formula, a measured one (COD 2020756) in space group Pmmn, lies 44 meV per atom below the crystal."]}, "run_times": {"this_property": ["Our DFT code, r²SCAN single point, 2 runs (14 atoms): 4 s (48 k-points) and 14 s (192 k-points) on 4 vCPUs (AMD EPYC).", "Our DFT code, r²SCAN single point with band energies, 4 runs (14 atoms, 48 k-points): from 6 s (bands at 10 k-points) to 15 s (bands at 77 k-points) on 4 vCPUs (AMD EPYC), summing to 40 s.", "Our DFT code, HSE06 single point with band energies (14 atoms, 54 k-points, bands at 5 k-points): 76 s on 16 vCPUs (AMD EPYC).", "Our DFT code, r²SCAN single point with band energies (14 atoms, 96 k-points, bands at 4 k-points): 9 s on 4 vCPUs (AMD EPYC).", "Our DFT code, r²SCAN DFPT Γ-point phonons, permittivity and Born charges with their ground state (14 atoms, 80 k-points, further k-points of its own for the field's response): 30 s on 16 vCPUs (Intel Xeon).", "pydefect, finite-size charge corrections, 13 runs: 2 to 14 s each on 4 vCPUs, summing to 62 s.", "Our DFT code, r²SCAN+rVV10 relaxation of a supercell's atoms, to compare its spins, 2 runs (69 atoms, 1 k-point): 1.8 min (3 steps) and 10 min (spin-polarised, 5 steps) on 4 vCPUs (Intel Xeon).", "Its runs, timed or not, include those on the perfect crystal, and any on an element, but not those behind its hull of competing phases."]}}